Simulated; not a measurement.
{"formula": "WO3", "space_group": "Pbcm", "property": "phonon spectrum", "method": {"name": "harmonic phonons by finite displacements in r²SCAN", "program": "Our DFT code for the forces and phonopy 4.13 for the interpolation, with our own scripts for the force constants and sums", "known_error": "In our tests of r²SCAN, 11 of 136 crystals with a measured structure had an imaginary mode, and in 7 crystals whose lowest mode was at 20i to 73i cm⁻¹, VASP's lay within 9 cm⁻¹ of it."}, "notes": ["The force constants are from frozen waves at 8 distinct wavevectors, on a superlattice that is at least 7 Å across.", "The LO–TO splitting is from Born charges and ε∞ found by perturbation theory in our DFT code with r²SCAN.", "The optical frequencies at Γ are without the shift of the longitudinal modes.", "The zone's boundary is listed only where a wave doubles the cell.", "The dispersion's lines are in the reciprocal axes of the conventional cell, and run from Γ up to the wave that doubles the primitive cell. A point with * is interpolated, which is least sure for the lowest branches, and can make a real mode imaginary. At ζ = 0 the longitudinal modes have their shift for that direction. On a superlattice under 10 Å across, a low mode with * can be off by half or more, as one was in our test of HfVGe.", "A negative frequency is an imaginary one.", "Wavevectors q are in the reciprocal axes of the conventional cell.", "The values leave out spin–orbit coupling.", "The remaining notes are on the crystal's structure and ground state.", "The gap in r²SCAN is typically 20 to 30% too narrow, by our tests."], "caution": "Some of these results are doubtful; see the notes after them.", "structure": {"cell": {"a": 3.907, "b": 7.673, "c": 7.45}, "sites": [["W", "4d", 0.0608, 0.0298, 0.25], ["O", "4a", 0, 0, 0], ["O", "4d", 0.0076, 0.2598, 0.25], ["O", "4d", 0.4906, 0.5132, 0.25]], "relaxed_in": "r²SCAN", "starting_structure": "a calculated one from the Materials Project"}, "values": {"has_imaginary_modes": true, "most_imaginary_frequency_cm-1": -59, "most_imaginary_at": "q = (1/2, 0, 0)", "highest_frequency_cm-1": 1089, "optical_frequencies_at_gamma_cm-1": [-57, 33, 76, 80, 83, 85, 131, 196, 202, 221, 244, 246, 252, 253, 264, 272, 283, 284, 292, 298, 309, 323, 323, 327, 330, 330, 331, 332, 358, 375, 379, 424, 456, 578, 607, 702, 712, 759, 782, 790, 798, 800, 1008, 1021, 1059], "highest_longitudinal_frequency_at_gamma_cm-1": 1060, "frequencies_at_zone_boundary_cm-1": {"q = (1/2, 0, 0)": [-59, -58, -51, -37, -31, 34, 39, 72, 122, 178, 180, 187, 199, 206, 244, 247, 250, 255, 279, 291, 292, 304, 321, 322, 327, 327, 339, 350, 360, 366, 385, 424, 430, 437, 440, 453, 547, 583, 721, 723, 729, 807, 867, 869, 1028, 1057, 1058, 1089], "q = (1/2, 1/2, 0)": [-54, -54, 37, 37, 128, 128, 138, 138, 156, 156, 161, 161, 183, 183, 207, 207, 249, 249, 265, 265, 300, 300, 311, 311, 331, 331, 339, 339, 400, 400, 408, 408, 428, 428, 439, 439, 567, 567, 736, 736, 834, 834, 842, 842, 1042, 1042, 1074, 1074], "q = (1/2, 0, 1/2)": [-35, -35, 100, 100, 146, 146, 150, 150, 159, 159, 191, 191, 196, 196, 220, 220, 230, 230, 236, 236, 291, 291, 306, 306, 346, 346, 355, 355, 407, 407, 413, 413, 420, 420, 427, 427, 671, 671, 723, 723, 750, 750, 867, 867, 1042, 1042, 1073, 1073], "q = (0, 1/2, 0)": [30, 30, 52, 52, 106, 106, 143, 143, 156, 156, 170, 170, 175, 175, 252, 252, 254, 254, 281, 281, 291, 291, 297, 297, 324, 324, 326, 326, 344, 344, 370, 370, 387, 387, 440, 440, 593, 593, 746, 746, 783, 783, 799, 799, 1006, 1006, 1036, 1036], "q = (0, 0, 1/2)": [57, 57, 58, 58, 104, 104, 159, 159, 184, 184, 193, 193, 212, 212, 264, 264, 273, 273, 275, 275, 306, 306, 306, 306, 321, 321, 329, 329, 340, 340, 358, 358, 410, 410, 427, 427, 707, 707, 714, 714, 785, 785, 799, 799, 991, 991, 1040, 1040], "q = (0, 1/2, 1/2)": [83, 83, 83, 83, 130, 130, 130, 130, 189, 189, 189, 189, 218, 218, 218, 218, 278, 278, 278, 278, 304, 304, 304, 304, 331, 331, 331, 331, 347, 347, 347, 347, 421, 421, 421, 421, 723, 723, 723, 723, 790, 790, 790, 790, 1021, 1021, 1021, 1021], "q = (1/2, 1/2, 1/2)": [127, 127, 127, 127, 143, 143, 143, 143, 155, 155, 155, 155, 210, 210, 210, 210, 234, 234, 234, 234, 248, 248, 248, 248, 397, 397, 397, 397, 400, 400, 400, 400, 414, 414, 414, 414, 691, 691, 691, 691, 836, 836, 836, 836, 1058, 1058, 1058, 1058]}, "dispersion_cm-1": {"(ζ, 0, 0)": {"ζ = 0": [-57, 0, 0, 0, 33, 76, 80, 83, 85, 131, 196, 202, 221, 244, 246, 252, 253, 264, 272, 284, 284, 292, 298, 309, 323, 323, 327, 330, 331, 332, 358, 375, 379, 396, 424, 456, 578, 607, 702, 712, 764, 782, 798, 800, 996, 1008, 1021, 1060], "ζ = 1/4*": [-58, 31, 35, 52, 95, 123, 125, 145, 147, 151, 160, 160, 168, 200, 217, 249, 252, 255, 270, 274, 280, 286, 298, 311, 316, 328, 337, 340, 344, 369, 376, 403, 411, 416, 432, 454, 565, 597, 717, 727, 740, 806, 840, 843, 1012, 1023, 1031, 1069], "ζ = 1/2": [-59, -58, -51, -37, -31, 34, 39, 72, 122, 178, 180, 187, 199, 206, 244, 247, 250, 255, 279, 291, 292, 304, 321, 322, 327, 327, 339, 350, 360, 366, 385, 424, 430, 437, 440, 453, 547, 583, 721, 723, 729, 807, 867, 869, 1028, 1057, 1058, 1089]}, "(0, ζ, 0)": {"ζ = 0": [-57, 0, 0, 0, 33, 77, 80, 83, 85, 131, 196, 202, 221, 244, 245, 252, 253, 264, 272, 283, 292, 296, 298, 321, 323, 323, 330, 330, 331, 332, 358, 375, 379, 395, 424, 456, 578, 607, 702, 759, 780, 782, 790, 800, 982, 1011, 1021, 1059], "ζ = 1/4*": [24, 30, 32, 66, 68, 68, 93, 115, 120, 129, 187, 190, 209, 229, 248, 252, 253, 262, 272, 279, 281, 294, 299, 315, 322, 324, 328, 328, 336, 352, 352, 377, 380, 393, 428, 452, 583, 603, 722, 756, 781, 783, 792, 801, 989, 1017, 1018, 1055], "ζ = 1/2": [30, 30, 52, 52, 106, 106, 143, 143, 156, 156, 170, 170, 175, 175, 252, 252, 254, 254, 281, 281, 291, 291, 297, 297, 324, 324, 326, 326, 344, 344, 370, 370, 387, 387, 440, 440, 593, 593, 746, 746, 783, 783, 799, 799, 1006, 1006, 1036, 1036]}, "(0, 0, ζ)": {"ζ = 0": [-57, 0, 0, 0, 33, 76, 83, 85, 131, 196, 202, 221, 244, 245, 252, 253, 264, 272, 283, 284, 292, 298, 309, 322, 323, 327, 330, 330, 331, 332, 358, 375, 379, 399, 424, 456, 578, 702, 712, 759, 782, 790, 798, 800, 967, 1008, 1021, 1059], "ζ = 1/4*": [33, 34, 65, 66, 76, 86, 100, 122, 132, 199, 206, 229, 234, 239, 257, 259, 263, 266, 271, 284, 289, 292, 314, 319, 323, 326, 328, 329, 331, 341, 357, 371, 395, 402, 420, 449, 630, 704, 711, 752, 783, 788, 798, 799, 975, 1004, 1025, 1056], "ζ = 1/2": [57, 57, 58, 58, 104, 104, 159, 159, 184, 184, 193, 193, 212, 212, 264, 264, 273, 273, 275, 275, 306, 306, 306, 306, 321, 321, 329, 329, 340, 340, 358, 358, 410, 410, 427, 427, 707, 707, 714, 714, 785, 785, 799, 799, 991, 991, 1040, 1040]}}, "density_of_states": {"bin_width_cm-1": 100, "percent_of_modes": [8, 18, 21, 18, 9, 1, 3, 8, 5, 1, 8], "percent_imaginary": 0.4}, "mean_frequency_cm-1": null, "zero_point_energy_meV_per_atom": null, "vibrational_entropy_J_per_K_mol_atoms": null, "isochoric_heat_capacity_J_per_K_mol_atoms": null}, "ground_state": {"method": "r²SCAN", "program": "our DFT code", "energy_above_hull_meV_per_atom": 0, "magnetic_order": "none"}, "notes_on_the_results": {"notes": ["There are imaginary modes at 4 of the 8 wavevectors that were calculated. The lowest calculated mode is 59i cm⁻¹ at q = (1/2, 0, 0). It has 100% of its kinetic energy on O. O moves furthest. So the crystal would distort at 0 K, unless zero-point motion prevents it. Heat can make such a structure stable, which harmonic phonons can't show.", "The sums over the modes don't count as values, since they need every mode to be real. With every imaginary mode, which is 0.4% of all, taken as a real one of the same size, the sums over the zone give a mean frequency of 400 cm⁻¹, a zero-point energy of 74.4 meV per atom, and at 298 K an entropy of 19.6 and a heat capacity of 18.2 J/(K·mol of atoms). The lowest gap in the spectrum runs from 456 to 547 cm⁻¹."]}, "run_times": {"this_property": ["Our DFT code, r²SCAN single point (16 atoms, 128 k-points): 18 s on 4 vCPUs (AMD EPYC).", "Our DFT code, r²SCAN single point, 68 runs: from 10 s (16 atoms, 128 k-points) to 59 s (32 atoms, 64 k-points) on 16 vCPUs, summing to 25 min.", "Our DFT code, r²SCAN DFPT permittivity and Born charges with their ground state (16 atoms, 72 k-points, further k-points of its own for the field's response): 56 s on 16 vCPUs (AMD EPYC).", "phonopy, phonon spectrum and thermal properties from given force constants (16 atoms): 3 s on 4 vCPUs (AMD EPYC).", "phonopy, phonon density of states from given force constants (16 atoms): 3 s on 4 vCPUs (AMD EPYC).", "phonopy, phonon dispersion from given force constants (16 atoms): 2 s on 4 vCPUs (AMD EPYC).", "Together these used 7.0 vCPU-hours."]}}